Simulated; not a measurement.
{"formula": "Rb2USi4O12", "space_group": "P-1", "property": "refractive index and optical absorption", "method": {"name": "r²SCAN by independent particles, moved to HSE06's gap, without excitons, local fields, phonons or spin–orbit coupling", "program": "dft", "known_error": "In our tests on 54 crystals with direct gaps over 1.2 eV, it missed the refractive index measured below the gap by 3% on average, while Abbe numbers were about a quarter too high, and absorption near the edge was often only half the measured."}, "notes": ["The onsets share the error of HSE06's gap.", "Coordinates of k are in the reciprocal axes of the conventional cell.", "The remaining notes are on the crystal's structure and ground state.", "Where empty 5f levels set the gap, that in r²SCAN can be far narrower than a hybrid functional's, and we haven't tested it against measurement.", "With spin–orbit coupling a gap in r²SCAN is usually too narrow, so it needn't be nearer the real one than the gap without."], "caution": "Some of these results are doubtful; see the notes after them.", "structure": {"cell": {"a": 6.826, "b": 8.348, "c": 11.243, "alpha": 72.92, "beta": 88.63, "gamma": 77.51}, "sites": [["Rb", "2i", 0.1788, 0.2302, 0.3538], ["Rb", "2i", 0.199, 0.1859, 0.993], ["U", "2i", 0.3214, 0.7853, 0.8278], ["Si", "2i", 0.0327, 0.8211, 0.289], ["Si", "2i", 0.2995, 0.7442, 0.5174], ["Si", "2i", 0.3233, 0.3636, 0.6232], ["Si", "2i", 0.3819, 0.6313, 0.1689], ["O", "2i", 0.0536, 0.0083, 0.8208], ["O", "2i", 0.148, 0.2597, 0.6377], ["O", "2i", 0.1408, 0.6462, 0.8598], ["O", "2i", 0.1639, 0.8611, 0.3922], ["O", "2i", 0.1693, 0.6723, 0.2373], ["O", "2i", 0.2189, 0.5661, 0.5674], ["O", "2i", 0.2764, 0.8441, 0.6187], ["O", "2i", 0.3718, 0.758, 0.0299], ["O", "2i", 0.4266, 0.4309, 0.1788], ["O", "2i", 0.4423, 0.3277, 0.7532], ["O", "2i", 0.4675, 0.3058, 0.5193], ["O", "2i", 0.496, 0.0783, 0.2023]], "relaxed_in": "r²SCAN", "starting_structure": "a measured one from the Crystallography Open Database"}, "values": {"refractive_index_at_long_wavelengths": 1.59, "electronic_permittivity": 2.54, "refractive_index_at_589_nm": 1.61, "refractive_index_at_589_nm_by_polarisation": {"at 52° from b": 1.59, "at 7° from c": 1.59, "at 35° from a": 1.65}, "birefringence_at_long_wavelengths": 0.058, "birefringence_at_589_nm": 0.057, "abbe_number": 57, "onset_of_direct_absorption_at_1_per_μm_eV": 5.42, "onset_above_band_gap_eV": 0.58, "onset_of_direct_absorption_at_10_per_μm_eV": 5.57, "direct_absorption_at_589_nm_per_μm": 0, "efficiency_of_an_ideal_solar_cell_0.5_μm_thick_by_direct_absorption_percent": 0.0}, "ground_state": {"method": "r²SCAN", "program": "dft", "energy_above_hull_meV_per_atom": 0, "magnetic_order": "none"}, "notes_on_the_results": {"notes": ["Every transition is moved up by 1.97 eV, which makes the least direct gap 4.84 eV, as in HSE06. That is also its band gap.", "The transition across r²SCAN's least direct gap, at a point near k = (0.3, 0.5, 0.5), is forbidden or nearly so: its Kane energy 2|p|²/m is under 0.01 eV. No transition at that point up to 3.0 eV higher has a mean Kane energy of 1 eV.", "Direct absorption that is under 1 per μm, but can still matter in a thick piece, begins at the least direct gap of 4.84 eV.", "Some polarisation reaches 1 per μm at 5.41 eV, and at 5.81 eV all of them do, a spread of 0.40 eV. The first polarisation lies at 39° from b and the last at 36° from a, 73° apart.", "Up to 12 eV, the mean ε₂, smoothed, has peaks of 1.1 at 5.9 eV, 0.72 at 7.5 eV and 1.2 at 9.3 eV.", "With an empty 5f shell, the real absorption can begin far under HSE06's gap. UO₃'s begins about 1 eV under it (Wei et al., Chem. Sci. 16, 6744, 2025), and uranyl salts absorb from 2.5 eV (Skrodzki et al., Sci. Rep. 8, 11629, 2018), though our HSE06 gives UO₂F₂ a gap of 5.0 eV. If p, d or f levels of uranium form a band edge, spin–orbit coupling mixes them, which can brighten a weak or forbidden transition, though not one that parity forbids, and can shrink the spread between polarisations. r²SCAN misplaces the f levels of uranium, so the transitions from or to them are unreliable.", "Spin–orbit coupling, which is left out, narrows the least direct gap by 0.32 eV, and may move the onsets by as much.", "A uranyl group also absorbs light from about 2.5 eV (Skrodzki et al., 2018, Sci. Rep. 8, 11629), by an excitation within the group, which a band gap leaves out."]}, "run_times": {"this_property": ["HSE06 single point with band energies (38 atoms, 18 k-points, bands at 8 k-points): 7.6 min on 32 vCPUs (AMD EPYC).", "r²SCAN single point with independent-particle optics, 2 runs (38 atoms, 32 k-points): 37 s (1 k-point for the optics, 86 empty bands) and 8.3 min (147 empty bands) on 16 vCPUs (AMD EPYC).", "Together these used 6.4 vCPU-hours."]}}